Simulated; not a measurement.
{"formula": "GaAlN2", "space_group": "P3m1", "property": "elastic stiffness", "method": {"name": "r²SCAN, from the stresses under strains of about 1% with the atoms relaxed, at 0 K", "program": "dft", "known_error": "In our tests of r²SCAN on semiconductors and insulators without moments, the bulk modulus was typically 6% from the measured one (167 crystals), and the shear modulus 4%, mostly too high (57)."}, "notes": ["The constants are the independent ones, in Voigt's notation, with x along a and y in the plane of a and b.", "The first three moduli are a polycrystal's, as Hill's means of Reuss's and Voigt's bounds, and they give the sound speeds and the Debye temperature. The hydrostatic bulk modulus is a single crystal's, in the limit of zero pressure. The minimum conductivity is Cahill's estimate of what vibrations alone would carry in the same solid fully disordered, at high temperature, and isn't the crystal's.", "An elastically stable crystal can still have unstable vibrations.", "The remaining notes are on the crystal's structure and ground state.", "The gap in r²SCAN is typically 20 to 30% too narrow, by our tests."], "structure": {"cell": {"a": 3.143, "c": 5.093}, "sites": [["Ga", "1a", 0, 0, 0], ["Al", "1b", "1/3", "2/3", 0.498], ["N", "1a", 0, 0, 0.3852], ["N", "1b", "1/3", "2/3", 0.8698]], "relaxed_in": "r²SCAN", "starting_structure": "a calculated one from the Materials Project"}, "values": {"bulk_modulus_GPa": 204, "shear_modulus_GPa": 122, "young_modulus_GPa": 306, "poisson_ratio": 0.25, "elastically_stable": true, "elastic_constants_GPa": {"C11": 385, "C12": 136, "C13": 98.5, "C33": 404, "C44": 107, "C14": -2.0}, "density_g_per_cm3": 4.75, "hydrostatic_bulk_modulus_GPa": 204, "bulk_modulus_bounds_GPa": [204, 204], "shear_modulus_bounds_GPa": [121, 124], "universal_anisotropy_index": 0.1, "bulk_over_shear_modulus": 1.67, "young_moduli_along_x_y_z_GPa": [326, 326, 367], "linear_compressibilities_along_x_y_z_per_TPa": [1.6, 1.6, 1.69], "longitudinal_sound_speed_km_per_s": 8.8, "transverse_sound_speed_km_per_s": 5.08, "mean_sound_speed_km_per_s": 5.64, "debye_temperature_K": 757, "minimum_lattice_thermal_conductivity_W_per_m_K": 2.1}, "ground_state": {"method": "r²SCAN", "program": "dft", "energy_above_hull_meV_per_atom": 8, "magnetic_order": "none"}, "run_times": {"this_property": ["r²SCAN relaxation in a fixed cell for the elastic constants, 4 runs (4 atoms, 450 k-points): from 13 s (5 steps) to 15 s (6 steps) on 4 vCPUs (AMD EPYC), summing to 55 s."]}}